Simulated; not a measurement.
{"formula": "AmTl9Po6", "space_group": "I4/m", "property": "orbital make-up of the electronic states", "method": {"name": "r²SCAN+rVV10, with Löwdin's projections of the states", "program": "our DFT code", "known_error": "In our tests on 61 crystals, our DFT code and VASP agreed within 0.05 eV on a centre and 1 point on a share nine times in ten, but another choice of orbitals often changes a share by 10 to 60% of itself, and typically moves a centre by 0.1 eV, or by 0.3 for an early metal's d and 0.7 for a metal's p."}, "notes": ["Our DFT code projects the states on free atoms' orbitals, made orthogonal by Löwdin's method, and our own script averages over energy, so counts and shares are approximate.", "A shell's centre is the mean energy of the middle 80% of its filled states, over all its element's atoms, and its marks are the means around their 10% and 90% points. Its count includes its share of the bonds, so a formally empty shell has one too.", "Energies are from the Fermi level, and states are counted down to −12 eV, or −17 for Am 6d, Tl 6s, Tl 6p and Po 6p. A shell may have gaps between its marks, so its centre is a mean and needn't be a level. Weight in a distant band can pull a mark far out, and the centre too.", "In reality the 5f states of Am are much changed by spin–orbit coupling and by correlation, which are left out, so their figures are only a rough guide.", "Densities of states are of both spins, and are converged to about 5%, except beside narrow peaks and in dips. Those at the Fermi level are averaged over about 0.1 eV, so beside a steep edge they take in its tail.", "The rest of the states lies in shells that aren't named, such as most elements' outer s, or in no orbital, as between the atoms. Most metals' empty p shells aren't projected on, so their neighbours' counts and shares take in part of that weight.", "The d shell of Am is wide enough to take in part of the neighbours' states, so its weight in the filled states and at the Fermi level can be too high.", "These states are calculated without spin–orbit coupling, which would split Po 6p and Tl 6p.", "The remaining notes are on the crystal's structure and ground state.", "Nearly all the compounds of Am and Po from which the hull is built are copies of like elements' compounds, so a missing competing phase is likelier than usual.", "A partly filled 5f shell has several states in r²SCAN, and a calculation can end in one that is up to 0.1 eV per atom above the lowest, with another gap and another ranking of the magnetic orders. In our tests, r²SCAN's volumes for metals with moments on americium ran from 4 to 15% too large. In our tests against measurement, r²SCAN bound trivalent americium too weakly, by about 0.8 eV for each Am atom, and tetravalent by 0.4. So it can make americium divalent where it really isn't.", "The ground state's moments on americium are the spins alone, without the orbital moments that spin–orbit coupling brings. In trivalent americium, the usual kind, the orbital moment cancels the spin, so americium may really have no moment.", "DFT can miss strong correlation in the 5f bands of americium, so the real states at the Fermi level may be quite different.", "r²SCAN+rVV10 can give a metal moments that are too large, or that the real one lacks, and can choose the wrong order."], "caution": "The crystal's structure or ground state is in some doubt; see the notes after the results.", "values": {"filled_shells": {"Am 6d": {"electrons_per_atom": 1.8, "centre_eV": -3.61, "lower_mark_eV": -12.4, "upper_mark_eV": -0.8}, "Am 5f": {"electrons_per_atom": 6.6, "centre_eV": -0.58, "lower_mark_eV": -1.2, "upper_mark_eV": -0.2}, "Tl 6s": {"electrons_per_atom": 1.8, "centre_eV": -5.15, "lower_mark_eV": -6.9, "upper_mark_eV": -1.1}, "Tl 6p": {"electrons_per_atom": 1.2, "centre_eV": -3.37, "lower_mark_eV": -11.0, "upper_mark_eV": -0.8}, "Po 6p": {"electrons_per_atom": 4.2, "centre_eV": -1.69, "lower_mark_eV": -4.7, "upper_mark_eV": -0.4}}, "states_at_the_fermi_level_per_eV_per_atom": 0.37, "mean_states_per_eV_per_atom_in_ranges_from_the_fermi_level": {"−1.5 to 0 eV": 1.01, "−0.3 to 0 eV": 0.7, "0 to 0.3 eV": 0.21, "0 to 1.5 eV": 0.17}, "shares_at_the_fermi_level_percent": {"Po 6p": 42, "Am 5f": 39, "Tl 6s": 9, "Tl 6p": 7, "Am 6d": 1, "the rest": 2}, "states_at_the_fermi_level_per_eV_per_atom_of_its_element": {"Am 6d": 0.086, "Am 5f": 2.27, "Tl 6s": 0.058, "Tl 6p": 0.047, "Po 6p": 0.41}}, "structure": {"cell": {"a": 9.022, "c": 13.328}, "sites": [["Am", "2a", 0, 0, 0], ["Tl", "2b", 0, 0, 0.5], ["Tl", "16i", 0.1414, 0.3479, 0.339], ["Po", "4e", 0, 0, 0.2428], ["Po", "8h", 0.153, 0.3337, 0]], "relaxed_in": "r²SCAN+rVV10", "starting_structure": "a guess, made by putting other elements into another crystal's structure, with its cell estimated from like compounds, by learned potentials and a fit to DFT's volumes"}, "ground_state": {"method": "r²SCAN+rVV10", "program": "our DFT code", "energy_above_hull_meV_per_atom": 0, "magnetic_order": "ferromagnetic", "kind_of_order_is_decided_in_this_method": false}, "notes_on_the_results": {"notes": ["Within 1.5 eV of the Fermi level the density of states, per eV and atom and averaged over about 0.1 eV, is highest (1.42) at −0.50 eV. It stays above half of that from −2.28 to −0.12 eV, which reaches beyond those 1.5 eV. Unaveraged, it is under 0.002, as in a gap or a very light band, from about +0.34 to +0.74 eV.", "The remaining notes are on the crystal's structure and ground state.", "The magnetic order is undecided, since the lowest states are too close to rank with confidence.", "Spin–orbit coupling takes the ground state's density of states at the Fermi level from 0.37 to 0.53 per eV per atom. So large a change may come from a sharp peak, and is then unreliable."]}, "run_times": {"this_property": ["Our DFT code, r²SCAN+rVV10 single point with density of states (16 atoms, 6×6×6 k-mesh, 10×10×10 k-mesh for the density of states, spin-polarised): 2.2 min on 16 vCPUs (AMD EPYC)."]}}